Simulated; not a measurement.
{"series": "Splitting the dimer of M(Me-amd), in the gas", "what_changes": "the central atom, M", "about": "These values are gathered from the members' own records, and the series may have further members that aren't given here. A pair of members is compared in the methods that have both. The methods disagree on it if two put it in opposite orders, each by more than any stated margin, and it's otherwise too close to tell if one is within that margin. Signs are counted likewise. A percentage is null where the mean size is within the margin. Agreement between methods doesn't show that they're right.", "quantities": [{"quantity": "the reaction's enthalpy at 298 K, in kJ/mol", "methods_and_checks": ["Single points, in Gaussian bases, on PBE0-D3(BJ) structures, with shared vibrational and spin–orbit terms. CCSD(T) is in a triple-zeta basis, with MP2's correction to quadruple zeta. A member may never have been made. The check that follows covers only the members that are marked as within it. On 20 measured enthalpies of splitting dimers (halides of Li, Na, K, Al, Ga, In, Sn and Fe, and Al2Me6), ωB97M-V is off by a mean of 5 kJ/mol (3.1%), and passes the marks that were set beforehand."], "members": [{"member": "Cu(Me-amd)", "note": "The dimer is bridged by 2 Me-amd. ωB97M-V's reaction energy is 43 kJ/mol below CCSD(T)'s 452 (both electronic), so the main value is unsure.", "ωB97M-V": 397.0, "PBE0-D3(BJ)": 413.0, "r²SCAN-D4": 461.8, "ωB97M(2)": 447.9, "CCSD(T)": 439.9}, {"member": "Ag(Me-amd)", "note": "The dimer is bridged by 2 Me-amd. ωB97M-V's reaction energy is 34 kJ/mol below CCSD(T)'s 329 (both electronic), so the main value is unsure.", "ωB97M-V": 284.9, "PBE0-D3(BJ)": 300.0, "r²SCAN-D4": 324.9, "ωB97M(2)": 314.1, "CCSD(T)": 319.2}, {"member": "Au(Me-amd)", "note": "The dimer is bridged by 2 Me-amd.", "ωB97M-V": 470.5, "PBE0-D3(BJ)": 468.2, "r²SCAN-D4": 466.7, "ωB97M(2)": 499.9, "CCSD(T)": 477.3}], "agreement": {"margin": 4.0, "all methods": {"on_each_member's_sign": {"agree": 3, "disagree": 0}, "on_each_pair's_order": {"agree": 3, "disagree": 0}}, "PBE0-D3(BJ) against ωB97M-V": {"on_each_member's_sign": {"agree": 3, "disagree": 0}, "on_each_pair's_order": {"agree": 3, "disagree": 0}, "mean_difference": 9.6, "mean_absolute_difference_as_percent_of_the_mean_size": 2.9, "mean_absolute_difference_in_changes_between_members_as_percent_of_their_mean_size": 9.9}, "r²SCAN-D4 against ωB97M-V": {"on_each_member's_sign": {"agree": 3, "disagree": 0}, "on_each_pair's_order": {"agree": 3, "disagree": 0}, "mean_difference": 33.7, "mean_absolute_difference_as_percent_of_the_mean_size": 9.4, "mean_absolute_difference_in_changes_between_members_as_percent_of_their_mean_size": 37.0}, "ωB97M(2) against ωB97M-V": {"on_each_member's_sign": {"agree": 3, "disagree": 0}, "on_each_pair's_order": {"agree": 3, "disagree": 0}, "mean_difference": 36.5, "mean_absolute_difference_as_percent_of_the_mean_size": 9.5, "mean_absolute_difference_in_changes_between_members_as_percent_of_their_mean_size": 11.7}, "CCSD(T) against ωB97M-V": {"on_each_member's_sign": {"agree": 3, "disagree": 0}, "on_each_pair's_order": {"agree": 3, "disagree": 0}, "mean_difference": 28.0, "mean_absolute_difference_as_percent_of_the_mean_size": 7.3, "mean_absolute_difference_in_changes_between_members_as_percent_of_their_mean_size": 19.5}}}]}